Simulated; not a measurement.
{"formula": "Y2MnRh4As3", "space_group": "P-4m2", "property": "altermagnetism and spin splitting", "method": {"name": "r²SCAN", "program": "dft", "known_error": "Its classing of a given order agreed with a second analysis for all 137 antiferromagnets in our tests, so it is as sure as the calculated order and structure."}, "notes": ["In the calculated order, spins are opposed in all of the Mn–Mn pairs at 4.09 Å and in none at 5.79 Å. The real crystal's pattern can be another.", "The remaining notes are on the crystal's structure and ground state.", "r²SCAN can give a metal moments that are too large, or that the real one lacks, and can choose the wrong order."], "structure": {"cell": {"a": 4.094, "c": 10.367}, "sites": [["Y", "2g", 0, 0.5, 0.2545], ["Mn", "1a", 0, 0, 0], ["Rh", "1c", 0.5, 0.5, 0.5], ["Rh", "1d", 0, 0, 0.5], ["Rh", "2g", 0, 0.5, 0.8663], ["As", "1b", 0.5, 0.5, 0], ["As", "2g", 0, 0.5, 0.6385]], "relaxed_in": "r²SCAN", "starting_structure": "a calculated one from the Alexandria database"}, "values": {"is_altermagnet": false, "largest_spin_moment_within_a_sphere_μB": 3.63}, "ground_state": {"method": "r²SCAN", "program": "dft", "energy_above_hull_meV_per_atom": 59, "magnetic_order": "antiferromagnetic"}, "notes_on_the_results": {"notes": ["It isn't an altermagnet, since a translation takes one spin's atoms to the other's, which makes the two spins' bands the same at every k-point. None of the orders that were searched is one."]}}